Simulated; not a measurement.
{"formula": "MnOF", "space_group": "P4_12_12", "property": "magnetic ground state among collinear orders", "method": {"name": "r²SCAN+U (U = 1.7 eV on Mn)", "program": "dft", "known_error": "On oxides and halides with a U in our tests, it told rightly whether a magnet has a net moment or is an antiferromagnet in 158 of 184, missed measured ordered moments by 0.3 μB on average, and gave an order to 10 of 11 that really have none. Its competing phases and elements may have used any of our builds. Put on one zero, their energies agreed within 0.13 meV per atom in nine of ten, but about one magnetic run in fifty ended in another state."}, "notes": ["The moments are spins alone, and a site's is that within a sphere whose radius is about 0.4 of its atom's shortest bond.", "In our tests on oxides, the gap in r²SCAN with a U missed measured ones by 0.5 eV on average, and was about as often too wide as too narrow."], "caution": "Some of these results are doubtful; see the notes after them.", "structure": {"cell": {"a": 4.566, "c": 6.199}, "sites": [["Mn", "4a", 0.029, 0.029, 0], ["O", "4a", 0.324, 0.324, 0], ["F", "4a", 0.727, 0.727, 0]], "relaxed_in": "r²SCAN+U (U = 1.7 eV on Mn)", "starting_structure": "a calculated one from the Alexandria database"}, "values": {"magnetic_order": "ferromagnetic", "kind_of_order_is_decided_in_this_method": true, "net_moment_μB_per_formula_unit": 4.0, "magnetisation_T": 1.44, "site_moments_μB": {"Mn": 3.41, "O": -0.05, "F": 0.07}, "list_of_orders": [{"order": "parallel spins", "energy_meV_per_magnetic_atom": 0}, {"order": "spins opposed in none of the Mn–Mn pairs at 3.12 Å, 1/4 at 3.42 Å, 1/4 at 3.76 Å and half at 4.57 Å", "energy_meV_per_magnetic_atom": 6.5}, {"order": "spins opposed in none of the Mn–Mn pairs at 3.12 Å, half at 3.42 Å, half at 3.76 Å and all at 4.57 Å", "energy_meV_per_magnetic_atom": 11.7}, {"order": "spins opposed in none of the Mn–Mn pairs at 3.12 Å, half at 3.42 Å, half at 3.76 Å and half at 4.57 Å", "energy_meV_per_magnetic_atom": 13.1}, {"order": "spins opposed in all of the Mn–Mn pairs at 3.12 Å, half at 3.42 Å, half at 3.76 Å and all at 4.57 Å", "energy_meV_per_magnetic_atom": 34}]}, "ground_state": {"method": "r²SCAN+U", "program": "dft", "energy_above_hull_meV_per_atom": 17}, "notes_on_the_results": {"notes": ["By their coarse meshes of k-points, the list's energies can be several meV off.", "This is the lowest state found from 12 collinear starts. The list's distances and energies, per Mn, are from rougher runs with fewer k-points, on the structure relaxed from parallel spins. With the two compared states relaxed and with the full k-points, the best other state of short period (spins opposed in none of the pairs at 3.12 Å, half at 3.42 Å, half at 3.76 Å and all at 4.57 Å) lies 11.0 meV per Mn higher. An order that turns over less often, as with two layers up and two down, or unevenly, as with one spin in four, lies closer to parallel spins, at +6.1 meV per Mn with the full k-points, but isn't counted as the best other state. The gap depends on the magnetic order: on the k-points of the final runs in r²SCAN+U, an order with opposed spins at +11.0 meV per Mn has a gap about 0.5 eV wider than the given order's. The list leaves out further states, from +17.6 up.", "The electrons with a U may settle in several states, and this is the lowest that a search found in this cell."]}}